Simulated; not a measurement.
{"formula": "AgNi(SO4)F", "space_group": "P-1", "property": "electric field gradients and quadrupole couplings", "method": {"name": "r²SCAN+U (U = 2.4 eV on Ni)", "program": "our DFT code", "known_error": "In our tests on 74 crystals, none a known magnet or with a U, 83 quadrupole couplings lay typically 10% from the measured ones, but small ones can be far off, and in four salts with nearly degenerate d orbitals Fe's Mössbauer splittings were mostly 1.6 to 3 times too large."}, "notes": ["The gradients are for atoms at rest. Vzz is the tensor's principal value of largest size. A coupling is the size of eQVzz/h, for the isotope's tabulated quadrupole moment Q (Stone, IAEA, INDC(NDS)-0833, 2021). A site's number counts its element's sites in the structure's order.", "The gradients are those of the magnetic state, whose order, uneven filling of the orbitals or slight distortion can give a site a gradient or an asymmetry that the structure's symmetry forbids. Where it makes a site's atoms differ, the largest is given. An NQR line leaves out the hyperfine field of that order, which would split it.", "The remaining notes are on the crystal's structure and ground state.", "In our tests on oxides of divalent Mn or Ni, the gap in r²SCAN with a U was mostly too narrow, by up to 1.8 eV.", "r²SCAN+U can choose the wrong magnetic order, or give one to a crystal that really has none."], "caution": "Some of these results are doubtful; see the notes after them.", "values": {"sites": {"Ag": {"Vzz_1e21_V_per_m2": 7.46, "asymmetry": 0.84}, "Ni1": {"Vzz_1e21_V_per_m2": -5.59, "asymmetry": 0.85, "isotope": "61Ni", "quadrupole_coupling_size_MHz": 21.9, "highest_NQR_line_MHz": 12.2}, "Ni2": {"Vzz_1e21_V_per_m2": -6.42, "asymmetry": 0.07, "isotope": "61Ni", "quadrupole_coupling_size_MHz": 25.1, "highest_NQR_line_MHz": 12.6}, "S": {"Vzz_1e21_V_per_m2": -0.84, "asymmetry": 0.54, "isotope": "33S", "quadrupole_coupling_size_MHz": 1.41, "highest_NQR_line_MHz": 0.741}, "O1": {"Vzz_1e21_V_per_m2": 14.6, "asymmetry": 0.13, "Vzz_axis": "towards a neighbouring S", "isotope": "17O", "quadrupole_coupling_size_MHz": 9.05, "highest_NQR_line_MHz": 2.7}, "O2": {"Vzz_1e21_V_per_m2": 14.6, "asymmetry": 0.04, "Vzz_axis": "towards a neighbouring S", "isotope": "17O", "quadrupole_coupling_size_MHz": 9.04, "highest_NQR_line_MHz": 2.71}, "O3": {"Vzz_1e21_V_per_m2": 14.6, "asymmetry": 0.11, "Vzz_axis": "towards a neighbouring S", "isotope": "17O", "quadrupole_coupling_size_MHz": 9.01, "highest_NQR_line_MHz": 2.7}, "O4": {"Vzz_1e21_V_per_m2": 14.6, "asymmetry": 0.15, "Vzz_axis": "towards a neighbouring S", "isotope": "17O", "quadrupole_coupling_size_MHz": 9.02, "highest_NQR_line_MHz": 2.69}, "F": {"Vzz_1e21_V_per_m2": 9.25, "asymmetry": 0.73}}}, "structure": {"cell": {"a": 5.439, "b": 5.538, "c": 7.182, "alpha": 107.72, "beta": 102.85, "gamma": 104.92}, "sites": [["Ag", "2i", 0.3445, 0.6619, 0.2089], ["Ni", "1a", 0, 0, 0], ["Ni", "1b", 0, 0, 0.5], ["S", "2i", 0.3113, 0.6831, 0.7311], ["O", "2i", 0.1115, 0.6871, 0.8428], ["O", "2i", 0.2445, 0.4072, 0.5788], ["O", "2i", 0.3192, 0.8771, 0.6254], ["O", "2i", 0.4185, 0.2395, 0.1154], ["F", "2i", -0.041, 0.1156, 0.7701]], "relaxed_in": "r²SCAN+U (U = 2.4 eV on Ni)", "starting_structure": "a calculated one from the Open Quantum Materials Database"}, "ground_state": {"method": "r²SCAN+U", "program": "our DFT code", "energy_above_hull_meV_per_atom": 19, "magnetic_order": "antiferromagnetic"}, "notes_on_the_results": {"notes": ["By Löwdin's projections, O1's p orbital along the axis of Vzz holds 1.46 electrons, and the two across it 1.80 each on average; O2's p orbital along the axis of Vzz holds 1.46 electrons, and the two across it 1.80 each on average; O4's p orbital along the axis of Vzz holds 1.46 electrons, and the two across it 1.81 each on average. These counts move charge from anions to cations, so they compare only between sites with like neighbours, and to about 0.03 electron. In our tests such counts followed large changes of a gradient, but not always those of about 10%.", "The gradient at Ni1 and Ni2 is less sure than the known error says. In our repeats of gradients over 0.3 × 10²¹ V/m² that passed our other checks, our DFT code's and VASP's sizes differed by over a quarter at 17 of 48 sites of Ni and 12 of 44 of Ir, against 4% of all others.", "Where the asymmetry is near 1, Vzz's sign and axis say little."]}, "run_times": {"this_property": ["Our DFT code, r²SCAN+U single point with electric field gradients (32 atoms, 120 k-points, spin-polarised): 71 s on 16 vCPUs (AMD EPYC).", "Our DFT code, r²SCAN+U single point (32 atoms, 120 k-points, spin-polarised): 84 s on 16 vCPUs (AMD EPYC).", "Together these used 41 vCPU-minutes."]}}